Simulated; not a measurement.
{"formula": "Cr2O3", "space_group": "Pbcn", "property": "orbital make-up of the electronic states", "method": {"name": "r²SCAN+U (U = 1 eV on Cr), with Löwdin's projections of the states", "program": "our DFT code", "known_error": "In our tests on eleven compounds of Cr to Ni, VASP's U, which acts on other orbitals than our DFT code's, gave the d states 1 to 9 points more of the valence edge, in one made the lowest empty state another band's, and moved the d states' centre up by up to 0.4 eV and the anion's p down by up to 0.6 in the five where those were compared, while another choice of orbitals often changes a share by 10 to 60% of itself."}, "notes": ["Our DFT code projects the states on free atoms' orbitals, made orthogonal by Löwdin's method, and our own script averages over energy, so counts and shares are approximate.", "A shell's centre is the mean energy of the middle 80% of its filled states, over all its element's atoms, and its marks are the means around their 10% and 90% points. Its count includes its share of the bonds, so a formally empty shell has one too.", "What a shell has below the lowest energy that is counted, as in the 2s bands of N, O and F, is left out, so its count can be short.", "Energies are from the valence-band top, and states are counted down to −12 eV. A shell may have gaps between its marks, so its centre is a mean and needn't be a level. Weight in a distant band can pull a mark far out, and the centre too.", "The U lowers the filled states of the shell that it acts on and raises the empty ones, so these figures depend on its size.", "The shares of the highest filled and the lowest empty state are means over any states that are degenerate with them. Those within 0.3 eV can differ, since a flatter band nearby can outweigh that state.", "The rest of the states lies in shells that aren't named, such as most elements' outer s, or in no orbital, as between the atoms. Most metals' empty p shells aren't projected on, so their neighbours' counts and shares take in part of that weight.", "The remaining notes are on the crystal's structure and ground state.", "In our tests on oxides, the gap in r²SCAN with a U missed measured ones by 0.5 eV on average, and was about as often too wide as too narrow.", "r²SCAN+U can choose the wrong magnetic order, or give one to a crystal that really has none."], "structure": {"cell": {"a": 7.188, "b": 5.031, "c": 5.207}, "sites": [["Cr", "8d", 0.1048, 0.2497, 0.0355], ["O", "4c", 0, 0.5524, 0.25], ["O", "8d", 0.152, 0.1083, 0.3952]], "relaxed_in": "r²SCAN+U (U = 1 eV on Cr)", "starting_structure": "a calculated one from the Alexandria database"}, "values": {"filled_shells": {"Cr 3d": {"electrons_per_atom": 4.1, "centre_eV": -2.1, "lower_mark_eV": -5.5, "upper_mark_eV": -0.2}, "O 2p": {"electrons_per_atom": 5.0, "centre_eV": -3.6, "lower_mark_eV": -5.8, "upper_mark_eV": -1.1}}, "shares_within_0.3_eV_of_the_valence_band_top_percent": {"Cr 3d": 66, "O 2p": 30, "the rest": 4}, "shares_within_0.3_eV_of_the_conduction_band_bottom_percent": {"Cr 3d": 78, "O 2p": 13, "the rest": 9}, "shares_of_the_highest_filled_state_percent": {"Cr 3d": 66, "O 2p": 30, "the rest": 4}, "shares_of_the_lowest_empty_state_percent": {"Cr 3d": 80, "O 2p": 11, "the rest": 10}}, "ground_state": {"method": "r²SCAN+U", "program": "our DFT code", "energy_above_hull_meV_per_atom": 50, "magnetic_order": "antiferromagnetic"}, "notes_on_the_results": {"notes": ["The remaining notes are on the crystal's structure and ground state.", "The crystal lies 50 meV per atom above another structure of this formula, a measured one (COD 9015000) in space group R-3c."]}, "run_times": {"this_property": ["Our DFT code, r²SCAN+U single point with density of states (20 atoms, 100 k-points, 968-point k-mesh for the density of states, spin-polarised): 4.3 min on 16 vCPUs (Intel Xeon)."]}}